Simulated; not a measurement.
{"step": "Ni(CH3CH(CH2)NCHCHNCH(CH3)CH3)(iPr-dad)* → Ni(iPr-dad)* + CH3CH(CH2)NCHCHNCH(CH3)CH3*", "abbreviations": {"iPr-dad": "1,4-diisopropyl-1,4-diazabutadiene, C8H16N2"}, "face": "NiAl(100)", "about": "Part of a network of reactions for the thermal atomic layer deposition of NiAl on itself. The slab was cut from the crystal at rev-vdW-DF2's lattice (a = 2.881 Å), and is 8.6 Å thick, with its lowest 57% of atoms held and Al outermost. In rev-vdW-DF2 its surface energy is 26% above that of the lowest face that was tried, (110), at chemical potentials midway between those of the film's equilibria with its two neighbouring solids. In rev-vdW-DF2's tests of this slab with Cl, CO and an adatom, a finer k-mesh than the energies' moved an energy of adsorption by up to 0.02 eV (1.4%), a wider cell (where the site was the same) by 0.007 eV (0.4%), and more held layers by 0.03 eV (1.9%), where the percentages are of those energies' mean size.", "method": "Plane-wave PAW DFT in our DFT code. rev-vdW-DF2 made the structures and vibrations, from starts that learned potentials proposed, and r²SCAN+rVV10, optB88-vdW and RPBE are single points on those structures. optB88-vdW is close kin to rev-vdW-DF2, so their agreement shows little, and RPBE has no dispersion, so it binds large fragments too weakly. A star marks what is adsorbed. Each fragment is alone in its cell on a clean face, where a film that grows is crowded and rough. Energies are electronic, with no zero-point energy unless they say so. The slab is Al72Ni54, with its lowest 72 atoms held, in a cell of 1.49 nm² by 27.5 Å, with a dipole correction. Its k-mesh is 2×2 shifted for structures and 3×3 shifted for energies, which are extrapolated from a Gaussian smearing of 0.2 eV. Each energy had a search for lower electronic states. rev-vdW-DF2's also tested for a magnet, and the other methods have spin only where it found one. Wavenumbers are with the slab held still, so by the reduced mass the stretch of a bond to one of its atoms is too low, by up to about half where that atom is much the lighter. Reactants and products are each at their lowest found, and apart, from runs that aren't among those timed here. Atoms count as bonded within 1.22 times the sum of their covalent radii plus 0.1 Å, and hollows of different stacking aren't told apart.", "search": "The learned potential PET-MAD began 64 scans, and refined the lowest. Another learned potential climbed from 32 copies of the lowest tops. DFT tried 1 of the lowest paths, and a lower one may exist. Moves between sites and conformers are taken to be faster than the step. One calculator jumped between all these structures, which is the likely cause of any warning on its trajectory's energy.", "known_errors": ["Against 15 barriers of small molecules on Ru, Rh, Ir and NiAl, derived from measurements (three are those of functionals that match molecular beams, one of them RPBE), the mean absolute error was 0.41 eV (46% of the mean size) in rev-vdW-DF2, 0.50 (55%) in r²SCAN+rVV10, 0.35 (39%) in optB88-vdW and 0.16 (18%) in RPBE. On average rev-vdW-DF2 put the 7 from the gas 0.56 eV (77%) too low, the 5 splittings on the surface 0.29 eV (31%) too low and the 3 recombinations 0.28 eV (22%) too high. In rev-vdW-DF2, 29 differences between them of over 0.2 eV (0.87 on average) were 58% off, and 86% had the right sign. So rev-vdW-DF2 missed our pass mark (0.2 eV and 25%, with differences under 50% off and 85% right in sign). RPBE met it. Trends between faces are barely tested. No measured case had a halogen, a precursor or a large ligand, or was on Mo or a silicide.", "In all 26 whole reactions that were checked against tabulated enthalpies (of metal halides, carbonyls and RuO₄), all four methods put the way from the gaseous precursor to the film too far uphill, by a mean 1.6 to 1.9 eV a molecule (47% to 57% of the mean size). Their spread doesn't show this error, and how it's shared among the steps is unknown.", "A random 162 steps were searched again on PET-MAD alone, about three times as hard and from another seed. In rev-vdW-DF2 its top was over 0.1 eV lower (about 14% of a typical barrier) in 24, and that much higher in 11. Only 10 of the lower ones were converged saddles that lead to the products, and those were at most 0.5 eV lower.", "As a test of the program alone, VASP made r²SCAN+rVV10 single points on the same structures for 1099 steps of smaller fragments without spin. Its barriers differed from our DFT code's by a mean 0.004 eV (0.6% of their mean size), and by at most 0.03."], "outcome": "The top is a saddle that was converged on DFT's forces, with a negative curvature along its mode. DFT relaxations from its two sides gave the structures before and after it. Those could stop at 0.05 eV/Å, so either may be a shelf and no true minimum. It's the highest point of a path of several stages, not all of which DFT followed.", "top_above_the_reactants_eV": {"rev-vdW-DF2": 0.8, "r²SCAN+rVV10": 0.97, "optB88-vdW": 0.79, "RPBE": 0.85, "range": "0.18 eV, 21% of their mean size (0.18 eV without RPBE)"}, "reaction_energy_eV": {"rev-vdW-DF2": -1.13, "r²SCAN+rVV10": -1.1, "optB88-vdW": -1.05, "RPBE": -1.66, "range": "0.61 eV, 49% of their mean size (0.08 eV without RPBE)", "signs": "agree"}, "rates": {"about": "By transition-state theory, at kT/h over the highest in free energy of the top and the two sides, with no tunnelling, diffusion or count of equivalent paths. Where two fragments meet, a constant is per site, and is to be multiplied by both coverages. The adsorbate's atoms vibrate harmonically on a rigid slab, with imaginary modes and those under 50 cm⁻¹ raised to that, which understates the entropy of what is loosely bound.", "°C": [200, 300, 400], "forward": {"rev-vdW-DF2_zero_point_change_to_the_top_eV": -0.02, "rev-vdW-DF2_prefactor_over_the_top_at_300_°C_per_s": "5.4e+12", "log10_rate_constant_per_s": {"rev-vdW-DF2": [4.4, 5.9, 6.9], "r²SCAN+rVV10": [2.7, 4.4, 5.7], "optB88-vdW": [4.6, 6.0, 7.0], "RPBE": [3.9, 5.4, 6.5], "range": [1.9, 1.6, 1.3], "range_without_RPBE": [1.9, 1.6, 1.3]}}, "backward": {"rev-vdW-DF2_zero_point_change_to_the_top_eV": -0.06, "rev-vdW-DF2_prefactor_over_the_top_at_300_°C_per_s": "7.8e+11", "log10_rate_constant_per_s": {"rev-vdW-DF2": [-8.0, -4.5, -2.0], "r²SCAN+rVV10": [-9.5, -5.8, -3.1], "optB88-vdW": [-7.0, -3.7, -1.4], "RPBE": [-14.2, -9.7, -6.4], "range": [7.2, 6.0, 5.0], "range_without_RPBE": [2.5, 2.1, 1.7]}}}, "in_rev-vdW-DF2": {"apart": {"Ni(CH3CH(CH2)NCHCHNCH(CH3)CH3)(iPr-dad)*": "Ni to 1 Al; C to 1 Al (×2); N to 1 Al (×3); N to 2 Al", "Ni(iPr-dad)*": "Ni to 4 Al and 1 Ni; N to 2 Al; C to 1 Al; N to 1 Al", "CH3CH(CH2)NCHCHNCH(CH3)CH3*": "C to 1 Al (×2); N to 1 Al; N to 2 Al"}, "along_the_path": {"before": {"eV_against_the_top_on_the_structures_mesh": -0.61, "parting_Ni1–N11_Å": 2.04, "bonded": "Ni to 4 Al and 1 Ni; C to 1 Al (×2); N to 1 Al (×3); N to 2 Al"}, "top": {"eV_against_the_top_on_the_structures_mesh": 0.0, "parting_Ni1–N11_Å": 3.06, "bonded": "Ni to 2 Al and 1 Ni; C to 1 Al (×2); N to 1 Al (×2); N to 2 Al (×2)"}, "after": {"eV_against_the_top_on_the_structures_mesh": -0.87, "parting_Ni1–N11_Å": 4.48, "bonded": "Ni to 4 Al and 1 Ni; C to 1 Al (×2); N to 1 Al (×3); N to 2 Al"}}, "at_the_top": {"bonds_to_the_slab_Å": {"Ni1–Al(s)": [2.26, 2.3], "Ni1–Ni(s)": [2.73], "C2–Al(s)": [2.06], "N11–Al(s)": [1.95], "C14–Al(s)": [2.1], "N16–Al(s)": [1.96, 2.27], "N37–Al(s)": [1.99, 2.43], "N42–Al(s)": [1.86]}, "own_bonds_Å": {"C2–C5": 1.54, "C5–C7": 1.53, "C5–N11": 1.49, "N11–C12": 1.31, "C12–C14": 1.47, "C14–N16": 1.5, "N16–C17": 1.5, "C17–C19": 1.53, "C17–C23": 1.53, "C27–C31": 1.53, "C31–C33": 1.53, "C31–N37": 1.48, "Ni1–C38": 2.05, "N37–C38": 1.41, "Ni1–C40": 2.17, "C38–C40": 1.4, "C40–N42": 1.42, "N42–C43": 1.48, "C43–C45": 1.53, "C43–C49": 1.53}, "bader_charge_e": -4.81, "bader_charges_e": {"Ni1": -0.56, "C2": -0.62, "C5": 0.31, "C7": 0.02, "N11": -1.38, "C12": 0.57, "C14": -0.24, "N16": -1.37, "C17": 0.31, "C19": -0.0, "C23": 0.01, "C27": 0.02, "C31": 0.33, "C33": 0.0, "N37": -1.39, "C38": 0.24, "C40": 0.27, "N42": -1.38, "C43": 0.35, "C45": 0.01, "C49": 0.02}, "work_function_eV": {"clean": 4.24, "with_it": 3.16}, "d_band_centre_of_the_bonded_atoms_when_clean_eV": -1.97, "largest_move_of_a_slab_atom_Å": 0.44, "wavenumbers_cm-1": "22 56 72 77 78 89 95 101 110 125 128 134 146 156 163 169 181 186 208 214 224 227 236 238 249 254 270 276 281 291 298 307 322 332 352 360 370 398 408 419 421 448 454 470 490 537 559 563 596 610 625 691 693 697 785 808 819 820 843 853 885 888 891 906 910 912 914 921 928 933 953 961 970 994 1024 1047 1056 1097 1099 1101 1104 1111 1118 1127 1135 1136 1139 1151 1156 1236 1243 1264 1269 1277 1298 1300 1303 1323 1331 1333 1337 1338 1340 1352 1354 1357 1360 1361 1361 1415 1421 1422 1424 1429 1430 1431 1438 1439 1442 1446 1450 1451 1452 1461 1514 2657 2751 2755 2779 2916 2917 2918 2923 2926 2928 2931 2932 2933 2950 2981 2984 2987 2987 2989 2991 2991 2995 2998 2998 3003 3005 3010 3011 3013 3018 3028", "structure_Å": "Ni1 0.00 0.00 1.43; C2 -1.19 -2.57 2.24; H3 -1.01 -3.55 2.73; H4 -0.46 -1.87 2.71; C5 -2.61 -2.10 2.60; H6 -3.32 -2.85 2.18; C7 -2.83 -2.06 4.11; H8 -2.54 -3.03 4.54; H9 -2.21 -1.28 4.59; H10 -3.89 -1.89 4.39; N11 -2.91 -0.82 1.91; C12 -3.65 0.12 2.45; H13 -4.16 -0.09 3.40; C14 -3.87 1.43 1.83; H15 -4.57 2.01 2.46; N16 -2.65 2.25 1.56; C17 -2.16 2.94 2.80; H18 -1.14 3.27 2.54; C19 -2.98 4.19 3.16; H20 -4.03 3.94 3.35; H21 -2.57 4.65 4.07; H22 -2.94 4.94 2.36; C23 -2.08 2.02 4.02; H24 -1.63 1.05 3.78; H25 -3.09 1.84 4.44; H26 -1.49 2.50 4.81; C27 4.72 0.21 3.43; H28 4.15 0.66 4.26; H29 5.52 -0.42 3.86; H30 5.20 1.02 2.86; C31 3.83 -0.63 2.53; H32 4.49 -1.07 1.75; C33 3.27 -1.84 3.29; H34 2.52 -2.39 2.70; H35 2.81 -1.55 4.26; H36 4.09 -2.54 3.51; N37 2.83 0.17 1.79; C38 1.67 0.43 2.55; H39 1.47 -0.23 3.39; C40 0.94 1.63 2.51; H41 0.26 1.76 3.36; N42 1.40 2.82 1.88; C43 1.92 3.85 2.80; H44 2.39 4.62 2.14; C45 0.84 4.59 3.60; H46 0.10 5.05 2.93; H47 1.30 5.40 4.19; H48 0.32 3.92 4.30; C49 3.03 3.33 3.71; H50 2.66 2.56 4.40; H51 3.85 2.91 3.11; H52 3.44 4.16 4.32; Ni(s) -0.60 -0.71 -1.13; Al(s) -1.09 1.46 0.10; Al(s) 1.57 -0.87 0.00; Al(s) -0.74 -2.78 0.24; Al(s) -2.69 -0.77 -0.03; Al(s) -4.82 1.20 -0.03; Al(s) -2.90 3.34 -0.06; Al(s) 3.32 1.18 0.16; Al(s) 1.21 3.18 0.06"}}, "doubts": ["Some of these results are doubtful; see the notes after them."], "notes_on_the_results": {"doubts": ["On a rigid slab the saddle has no imaginary mode, so its lowest one is left out of the rates."]}, "run_times": ["a search for a fragment's poses with the learned potential PET-MAD (178 atoms): 3,348 s on 16 vCPUs (Intel Xeon).", "a search for a step's saddles with the learned potential PET-MAD (178 atoms): 8,549 s on 16 vCPUs (AMD EPYC).", "rev-vdW-DF2 search for a saddle and its ends in our DFT code, with the learned potential PET-MAD choosing the steps (178 atoms): 1,948 s on 16 vCPUs (AMD EPYC).", "rev-vdW-DF2 relaxation of a slab in our DFT code (126 atoms): 69 s on 16 vCPUs (Intel Xeon).", "rev-vdW-DF2 single point on a slab in our DFT code, with a search for lower electronic states, 3 runs (126 to 178 atoms): 41 to 1,201 s each on 16 vCPUs (AMD EPYC, Intel Xeon).", "r²SCAN+rVV10 single point on a slab in our DFT code, with a search for lower electronic states, 2 runs (126 to 178 atoms): 311 to 492 s each on 16 vCPUs (Intel Xeon).", "optB88-vdW single point on a slab in our DFT code, with a search for lower electronic states, 2 runs (126 to 178 atoms): 92 to 259 s each on 16 vCPUs (AMD EPYC, Intel Xeon).", "RPBE single point on a slab in our DFT code, with a search for lower electronic states, 2 runs (126 to 178 atoms): 103 to 196 s each on 16 vCPUs (Intel Xeon).", "searches for saddles and their ends with a learned potential, and not DFT (178 atoms): 30 s on one shared H100.", "rev-vdW-DF2 force constants of an adsorbate by finite differences in our DFT code, 9 runs (178 atoms): 891 to 3,403 s each on 16 vCPUs (AMD EPYC, Intel Xeon)."]}